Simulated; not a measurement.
{"formula": "CsWH2Cl8", "space_group": "P-1", "property": "band gap", "method": {"name": "HSE06, without phonons or spin–orbit coupling", "program": "dft", "known_error": "In our one test on a magnet of a 4d or 5d metal HSE06's gap was about 2 eV wider than the measured one, and in 44 magnetic insulators of 3d metals it missed by 0.7 eV on average."}, "notes": ["Whether the gap is direct is judged in the zone of the magnetic cell, which is twice as large as the crystal's primitive cell and folds its bands.", "Spin–orbit coupling, which is left out, may change this gap.", "An atomic sphere holds only a third to three quarters of a 4d or 5d ion's spin.", "The remaining notes are on the crystal's structure and ground state.", "The magnetic orders were compared without spin–orbit coupling, which is strong on W, and can change which is lowest.", "r²SCAN+U+rVV10 can choose the wrong magnetic order, or give one to a crystal that really has none.", "A U can give moments to a compound with one d electron that really has none, as it does the metal SrVO₃, and VO₂, whose ions really pair."], "caution": "The crystal's structure or ground state is in some doubt; see the notes after the results.", "values": {"band_gap_eV": 1.43, "gap_type": "indirect", "least_direct_gap_eV": 1.47, "band_gap_with_spin_orbit_eV": null, "sizes_of_the_largest_moments_within_atomic_spheres_μB": {"W": 0.59}}, "structure": {"cell": {"a": 6.311, "b": 6.208, "c": 8.819, "alpha": 91.59, "beta": 60.84, "gamma": 81.73}, "sites": [["Cs", "1a", 0, 0, 0], ["W", "1b", 0, 0, 0.5], ["H", "2i", 0.5404, 0.617, 0.2781], ["Cl", "2i", 0.0101, 0.3037, 0.6532], ["Cl", "2i", 0.3056, 0.1048, 0.242], ["Cl", "2i", 0.3074, 0.7883, 0.5423], ["Cl", "2i", 0.3316, 0.4486, 0.8892]], "relaxed_in": "r²SCAN+U+rVV10 (U = 3 eV on W)", "starting_structure": "a calculated one from the Alexandria database"}, "ground_state": {"method": "r²SCAN+U+rVV10", "program": "dft", "energy_above_hull_meV_per_atom": 5, "band_gap_eV": 1.47, "band_gap_with_spin_orbit_eV": 1.39, "magnetic_order": "antiferromagnetic"}, "notes_on_the_results": {"notes": ["HSE06 with spin–orbit coupling isn't set up here for magnets. The change that the coupling makes in r²SCAN+U+rVV10 would leave a gap of 1.35 eV, but what it does to this partly filled shell there needn't hold in HSE06.", "The remaining notes are on the crystal's structure and ground state.", "The crystal's relaxation moved far from the starting structure.", "The crystal's strongest bonds, judged by their lengths, formed layers before its relaxation, and now form a three-dimensional network.", "The gap in r²SCAN+U+rVV10 may be too narrow, but a U on Mo or W can also open a gap in a crystal that is really a metal."]}, "run_times": {"this_property": ["HSE06 single point with band energies, 2 runs (24 atoms, 18 k-points, bands at 7 k-points, spin-polarised): 82 to 93 s each on 32 vCPUs (Intel Xeon).", "PBEsol+U single point, 2 runs (24 atoms, 6 k-points, spin-polarised): 17 s each on 4 vCPUs (Intel Xeon).", "PBEsol+U search for the lowest filling of the orbitals (24 atoms, 6 k-points, spin-polarised, light settings): 96 s on 4 vCPUs (Intel Xeon).", "Together these used 1.7 vCPU-hours."]}}